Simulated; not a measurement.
{"formula": "CaBi2F12", "space_group": "P-1", "property": "band gap", "method": {"name": "HSE06, without phonons or spin–orbit coupling, but for the values that name the coupling", "program": "dft", "known_error": "In our tests on ten ionic halides to which it gave 4 to 6 eV, HSE06 was 1.1 to 2.6 eV narrower than the measured band gap."}, "notes": ["The change that spin–orbit coupling makes to the gap is from HSE06 made self-consistent with it."], "structure": {"cell": {"a": 5.082, "b": 5.732, "c": 8.792, "alpha": 104.57, "beta": 91.19, "gamma": 115.88}, "sites": [["Ca", "1a", 0, 0, 0], ["Bi", "2i", 0.2259, 0.4734, 0.7163], ["F", "2i", 0.1864, 0.7316, 0.6163], ["F", "2i", 0.1999, 0.7559, 0.2877], ["F", "2i", 0.2156, 0.7254, 0.9275], ["F", "2i", 0.2892, 0.2653, 0.8595], ["F", "2i", 0.2976, 0.2461, 0.531], ["F", "2i", 0.3304, 0.2846, 0.2187]], "relaxed_in": "r²SCAN+rVV10", "starting_structure": "a guess, made by putting other elements into another crystal's structure, and relaxing or resizing it with learned potentials"}, "values": {"band_gap_eV": 4.99, "gap_type": "direct", "valence_top_at": "Γ", "conduction_bottom_at": "Γ", "least_direct_gap_eV": 4.99, "band_gap_with_spin_orbit_eV": 5.03, "least_direct_gap_with_spin_orbit_eV": 5.03}, "ground_state": {"method": "r²SCAN+rVV10", "program": "dft", "energy_above_hull_meV_per_atom": 0, "band_gap_eV": 3.52, "band_gap_with_spin_orbit_eV": 3.56, "magnetic_order": "none"}, "run_times": {"this_property": ["HSE06 single point with band energies (15 atoms, 24 k-points, bands at 6 k-points): 21 s on 16 vCPUs (AMD EPYC).", "HSE06 single point (15 atoms, 18 k-points): 11 s on 16 vCPUs (AMD EPYC).", "HSE06+SOC single point (15 atoms, 18 k-points): 52 s on 16 vCPUs (AMD EPYC).", "Together these used 22 vCPU-minutes."]}}